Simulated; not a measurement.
{"formula": "Tb2Ni2Al", "space_group": "Immm", "property": "a calculation that gave no result", "of": {"calculation": "the vibrations' shifts with pressure"}, "method": {"name": "the vibrations' shifts with pressure, for the crystal as relaxed in r²SCAN", "program": "our DFT code"}, "notes": ["The remaining notes are on the crystal's structure and ground state.", "Tb is calculated as trivalent, with its 4f electrons held in the core, so their moment and levels are left out. Its PAW file is pslibrary's, regenerated with an added f projector that was set by agreement with VASP."], "caution": "The crystal's structure or ground state is in some doubt; see the notes after the results.", "structure": {"cell": {"a": 4.171, "b": 5.369, "c": 8.31}, "sites": [["Tb", "4i", 0, 0, 0.298], ["Ni", "4g", 0, 0.2651, 0], ["Al", "2b", 0, 0.5, 0.5]], "relaxed_in": "r²SCAN", "starting_structure": "a calculated one from the Materials Project"}, "ground_state": {"method": "r²SCAN", "program": "our DFT code", "energy_above_hull_meV_per_atom": 0, "magnetic_order_without_4f_moments": "none"}, "notes_on_the_results": {"notes": ["It stopped with an error.", "The remaining notes are on the crystal's structure and ground state.", "Learned potentials relaxed some other structures of this formula and put them higher, and DFT didn't calculate them, so one may still be lower."]}, "run_times": {"this_calculation": ["Our DFT code, r²SCAN relaxation in a fixed cell, 6 runs (5 atoms, 1,152 k-points): from 12 s (1 step) to 90 s (3 steps) on 16 vCPUs (Intel Xeon), summing to 4.1 min.", "Our DFT code, check of an input that wasn't run, unfinished: 1 s on 16 vCPUs (Intel Xeon).", "Our DFT code, r²SCAN DFPT Γ-point phonons with their ground state, 2 runs (5 atoms, 1,152 k-points): 6.9 to 9.8 min each on 16 vCPUs (Intel Xeon).", "Together these used 5.6 vCPU-hours."]}}